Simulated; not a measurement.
{"formula": "MgNi9Ge2", "space_group": "P4/mmm", "property": "orbital make-up of the electronic states", "method": {"name": "r²SCAN, with Löwdin's projections of the states", "program": "our DFT code", "known_error": "In our tests on 61 crystals, our DFT code and VASP agreed within 0.05 eV on a centre and 1 point on a share nine times in ten, but another choice of orbitals often changes a share by 10 to 60% of itself, and typically moves a centre by 0.1 eV, or by 0.3 for an early metal's d and 0.7 for a metal's p."}, "notes": ["Our DFT code projects the states on free atoms' orbitals, made orthogonal by Löwdin's method, and our own script averages over energy, so counts and shares are approximate.", "A shell's centre is the mean energy of the middle 80% of its filled states, over all its element's atoms, and its marks are the means around their 10% and 90% points. Its count includes its share of the bonds, so a formally empty shell has one too.", "Energies are from the Fermi level, and states are counted down to −12 eV, or −17 for Ge 4s and Ge 4p. A shell may have gaps between its marks, so its centre is a mean and needn't be a level. Weight in a distant band can pull a mark far out, and the centre too.", "Densities of states are of both spins, and are converged to about 5%, except beside narrow peaks and in dips. Those at the Fermi level are averaged over about 0.1 eV, so beside a steep edge they take in its tail.", "The rest of the states lies in shells that aren't named, such as most elements' outer s, or in no orbital, as between the atoms. Most metals' empty p shells aren't projected on, so their neighbours' counts and shares take in part of that weight.", "The remaining notes are on the crystal's structure and ground state.", "r²SCAN can give a metal moments that are too large, or that the real one lacks, and can choose the wrong order."], "caution": "The crystal's structure or ground state is in some doubt; see the notes after the results.", "values": {"filled_shells": {"Ni 3d": {"electrons_per_atom": 8.9, "centre_eV": -1.98, "lower_mark_eV": -3.8, "upper_mark_eV": -0.7}, "Ge 4s": {"electrons_per_atom": 1.5, "centre_eV": -9.74, "lower_mark_eV": -11.7, "upper_mark_eV": -3.0}, "Ge 4p": {"electrons_per_atom": 3.1, "centre_eV": -4.96, "lower_mark_eV": -7.2, "upper_mark_eV": -2.1}}, "states_at_the_fermi_level_per_eV_per_atom": 0.64, "mean_states_per_eV_per_atom_in_ranges_from_the_fermi_level": {"−1.5 to 0 eV": 1.96, "−0.3 to 0 eV": 0.54, "0 to 0.3 eV": 0.6, "0 to 1.5 eV": 0.45}, "shares_at_the_fermi_level_percent": {"Ni 3d": 87, "Ge 4p": 5, "Ge 4s": 1, "the rest": 8}, "states_at_the_fermi_level_per_eV_per_atom_of_its_element": {"Ni 3d": 0.73, "Ge 4s": 0.033, "Ge 4p": 0.17}}, "structure": {"cell": {"a": 3.56, "c": 10.66}, "sites": [["Mg", "1a", 0, 0, 0], ["Ni", "1c", 0.5, 0.5, 0], ["Ni", "2e", 0, 0.5, 0.5], ["Ni", "2h", 0.5, 0.5, 0.3376], ["Ni", "4i", 0, 0.5, 0.1732], ["Ge", "2g", 0, 0, 0.3334]], "relaxed_in": "r²SCAN", "starting_structure": "a calculated one from the Alexandria database"}, "ground_state": {"method": "r²SCAN", "program": "our DFT code", "energy_above_hull_meV_per_atom": 39, "magnetic_order": "ferromagnetic", "kind_of_order_is_decided_in_this_method": false}, "notes_on_the_results": {"notes": ["Within 1.5 eV of the Fermi level the density of states, per eV and atom and averaged over about 0.1 eV, is highest (3.23) at −1.30 eV. It stays above half of that from −1.73 to −0.58 eV, which reaches beyond those 1.5 eV. Within 1.5 eV of the Fermi level it is lowest (0.33) at the upper end of that range.", "The remaining notes are on the crystal's structure and ground state.", "The magnetic order is undecided, since the lowest states are too close to rank with confidence."]}, "run_times": {"this_property": ["Our DFT code, r²SCAN single point with density of states (12 atoms, 400 k-points, 2,268-point k-mesh for the density of states, spin-polarised): 72 s on 16 vCPUs (Intel Xeon)."]}}